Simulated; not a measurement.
{"formula": "InCrF3", "space_group": "P-1", "property": "magnetic ordering temperature, exchange couplings and magnons", "method": {"name": "r²SCAN+U+rVV10 (U = 1 eV on Cr) fit to collinear orders' energies, with a classical Monte Carlo", "program": "The DFT code and UppASD 6.0.2", "known_error": "On oxides and fluorides with a U it was mostly too low, and came within a quarter of the measured ordering temperature for 7 of 9 in our first test but only 1 of 11 in a second, where it gave 0.1 to 2 times the measured one, and it was far too high for a ferromagnetic iodide."}, "notes": ["These values belong to the calculated collinear order, which may well not be the real one, and another order would have others.", "The couplings are from the energies of collinear orders, with the relaxed crystal held. 24 runs were made, in cells of up to 40 atoms. The k-meshes have 16 to 32 points.", "The magnons are from linear spin-wave theory without anisotropy.", "The Curie–Weiss temperature is much rougher than an ordering temperature, and can have the wrong sign where couplings compete.", "A coupling's neighbours are the number of such pairs that an atom of its first site has, on average.", "With the same couplings, quantum spins S would have mean-field and Curie–Weiss temperatures (S + 1)/S times as large as these classical ones.", "With a U the couplings and magnons may still be too strong. Classical spins order too low, which can hide that in the temperature.", "The remaining notes are on the crystal's structure and ground state.", "In our tests on five chlorides and bromides, the gap in r²SCAN with a U was up to 1.5 eV too narrow. We have tested no fluoride, whose gap may be several eV too narrow.", "r²SCAN+U+rVV10 can choose the wrong magnetic order, or give one to a crystal that really has none."], "caution": "The crystal's structure or ground state is in some doubt; see the notes after the results.", "values": {"neel_temperature_K": 92, "mean_field_temperature_K": 482, "curie_weiss_temperature_K": -541, "model_keeps_the_order": true, "magnon_bandwidth_meV": 43, "fastest_magnon_speed_km_per_s": 17, "slowest_magnon_speed_km_per_s": 4.2, "mean_spins_with_what_they_induce_μB": {"Cr": 4.0}, "chief_couplings": [{"pair": "Cr–Cr", "distance_Å": 3.02, "neighbours": 1, "spins": "opposed", "J_meV": -1.8}, {"pair": "Cr–Cr", "distance_Å": 3.11, "neighbours": 1, "spins": "opposed", "J_meV": -3.7}, {"pair": "Cr–Cr", "distance_Å": 4.99, "neighbours": 2, "spins": "parallel", "J_meV": -0.48}, {"pair": "Cr–Cr", "distance_Å": 5.04, "neighbours": 2, "spins": "parallel", "J_meV": -3.3}, {"pair": "Cr–Cr", "distance_Å": 6.29, "neighbours": 1, "spins": "opposed", "J_meV": -20.5}, {"pair": "Cr–Cr", "distance_Å": 6.41, "neighbours": 1, "spins": "opposed", "J_meV": -2.6}, {"pair": "Cr–Cr", "distance_Å": 7.03, "neighbours": 1, "spins": "opposed", "J_meV": -103.6}]}, "structure": {"cell": {"a": 4.99, "b": 5.039, "c": 6.471, "alpha": 74.56, "beta": 85.32, "gamma": 80.86}, "sites": [["In", "2i", 0.1441, 0.2392, 0.3847], ["Cr", "2i", 0.4194, 0.7139, 0.1267], ["F", "2i", 0.2324, 0.0919, 0.0508], ["F", "2i", 0.3451, 0.6442, 0.8508], ["F", "2i", 0.497, 0.8015, 0.3855]], "relaxed_in": "r²SCAN+U+rVV10 (U = 1 eV on Cr)", "starting_structure": "a calculated one from the Alexandria database"}, "ground_state": {"method": "r²SCAN+U+rVV10", "program": "dft", "energy_above_hull_meV_per_atom": 154, "magnetic_order": "antiferromagnetic"}, "notes_on_the_results": {"notes": ["They are fitted to E = −Σ J e·e over pairs of unit vectors, so a positive J favours parallel spins. There are 15 couplings, out to 7.1 Å, which take in those of longer bonds. Of the couplings, 8 are too small to tell from none, and taken as none. The fit misses the energies by 0.56 meV per spin, where those energies span 130 meV per spin.", "All of one atom's couplings add up to: Cr +125 meV. In such a sum each counts as positive where it favours this order. In the model, parallel spins lie 132 meV per spin above this order, with the structure held.", "In the model this order is stable against every small turn, so no spiral, canting or other order lies lower.", "The remaining notes are on the crystal's structure and ground state.", "The crystal's relaxation began in space group C2/m with 10 atoms in the primitive cell, and didn't keep that symmetry.", "The pattern of the opposed spins is in doubt, since the order that was lowest in rougher runs seems to lack a change of structure by which the ground state gained.", "Against the structure on which the magnetic orders were first compared, the lowest one's relaxation strains the crystal by up to 21.1% and shifts atoms by up to 0.75 Å."]}, "run_times": {"this_property": ["r²SCAN+U+rVV10 single point, 24 runs (spin-polarised): from 10 s (20 atoms, 32 k-points) to 25 s (40 atoms, 16 k-points) on 16 vCPUs (AMD EPYC), summing to 6.5 min.", "UppASD, classical Heisenberg Monte Carlo temperature scan with the model's ground state and spin waves (4 spins and 18 couplings per cell, supercells of some thousands of spins): 13 s on 16 vCPUs (Intel Xeon).", "Together these used 1.8 vCPU-hours."]}}